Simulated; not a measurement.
{"formula": "Fr2NaTlF6", "space_group": "Fm-3m", "property": "relaxed structure and formation energy", "method": {"name": "r²SCAN", "program": "our DFT code", "known_error": "On oxides and halides in our tests, it missed measured formation enthalpies by 0.07 eV per atom and volumes by 1% on average."}, "notes": ["A learned potential took the relaxation's first steps, and DFT finished it. No distortion of lower symmetry was looked for, except any that an order of spins or orbitals brings, so the crystal may be unstable against one.", "The values with spin–orbit coupling rest on a further run, with no atom moved. All the others leave it out. In our tests on six compounds, our DFT code and VASP differed by 0.01 eV per atom on average in the coupling's effect on the formation energy.", "The hull is built from a list of measured and predicted phases of these elements, in the same method. Most of those were relaxed by a learned potential and then loosely by DFT, which in a few left the potential's cell as it was.", "The formation energy is relative to bcc Fr (a calculated form, as the solid has never been made), bcc Na, hcp Tl and F₂ molecules.", "Our list of phases has no other structure of this formula, so none was compared.", "Nearly all the compounds of Fr from which the hull is built are copies of like elements' compounds, so a missing competing phase is likelier than usual.", "Francium has no stable isotope, so this crystal is radioactive.", "The gap of a halide in r²SCAN is typically 25 to 35% too narrow, by our tests.", "With spin–orbit coupling a gap in r²SCAN is usually too narrow, so it needn't be nearer the real one than the gap without."], "structure": {"cell": {"a": 9.101}, "sites": [["Fr", "8c", 0.25, 0.25, 0.25], ["Na", "4a", 0, 0, 0], ["Tl", "4b", 0.5, 0.5, 0.5], ["F", "24e", 0.2597, 0, 0]], "relaxed_in": "r²SCAN", "before_relaxation": {"source": "a guess, made by putting other elements into another crystal's structure, with its cell estimated from like compounds, by learned potentials and a fit to DFT's volumes", "space_group": "Fm-3m", "cell": {"a": 9.136}, "sites": [["Fr", "8c", 0.25, 0.25, 0.25], ["Na", "4a", 0, 0, 0], ["Tl", "4b", 0.5, 0.5, 0.5], ["F", "24e", 0.2576, 0, 0]]}}, "values": {"formation_energy_eV_per_atom": -2.649, "energy_above_hull_meV_per_atom": 0, "band_gap_eV": 4.27, "gap_is_direct": true, "least_direct_gap_eV": 4.27, "density_g_per_cm3": 6.94, "volume_Å3_per_atom": 18.85, "magnetic_order": "none", "formation_energy_with_spin_orbit_eV_per_atom": -2.636, "band_gap_with_spin_orbit_eV": 3.89, "least_direct_gap_with_spin_orbit_eV": 3.89, "dimensions_of_bonding": 3, "is_polar": false, "nearest_neighbours_Å": {"Tl–F": 2.19, "Na–F": 2.36, "Fr–F": 3.22}, "neighbours": {"Fr": "12 F at 3.22 Å [FrF₁₂ cuboctahedron]", "Na": "6 F at 2.36 Å [NaF₆ octahedron]", "Tl": "6 F at 2.19 Å [TlF₆ octahedron]", "F": "1 Tl at 2.19 Å, 1 Na at 2.36 Å and 4 Fr at 3.22 Å"}, "shortest_distances_of_other_pairs_Å": {"Fr–Na": 3.94, "Fr–Tl": 3.94}, "lowest_mixture_of_other_formulas": [{"formula": "Fr3TlF6", "space_group": "P2_1/c", "share_of_atoms": 0.667, "formation_energy_eV_per_atom": -2.595, "structure_is_by_analogy": true}, {"formula": "Na2TlF5", "space_group": "Pnma", "share_of_atoms": 0.267, "formation_energy_eV_per_atom": -2.532, "structure_is_by_analogy": true}, {"formula": "NaF", "space_group": "Fm-3m", "share_of_atoms": 0.067, "formation_energy_eV_per_atom": -2.951, "structure_is_from": "the Materials Project"}], "energy_above_that_mixture_meV_per_atom": -47}, "notes_on_the_results": {"notes": ["Through its 6 F, Na shares corners with 6 Tl. Through its 6 F, Tl shares corners with 6 Na. That count leaves out Fr.", "The relaxed crystal is itself among the listed phases, one built by analogy with a form of Cs₂NaTlF₆.", "No moments survive from a start with parallel spins.", "The band gap is direct, at Γ."]}, "run_times": {"relaxation_and_ground_state": ["The learned potential PET-MAD, first guess at the structure, which DFT may not use (10 atoms): 8 s on 4 vCPUs (Intel Xeon).", "Our DFT code, r²SCAN single point, 3 runs (10 atoms): from 3 s (3×3×3 k-mesh) to 11 s (4×4×4 k-mesh, spin-polarised) on 4 vCPUs (AMD EPYC), summing to 19 s.", "Our DFT code, r²SCAN relaxation (10 atoms, 4×4×4 k-mesh, 4 steps): 11 s on 4 vCPUs (AMD EPYC).", "Our DFT code, r²SCAN single point with band energies, 2 runs (10 atoms, 4×4×4 k-mesh): 4 s (bands at 2 k-points) and 6 s (bands at 32 k-points) on 4 vCPUs (AMD EPYC).", "Our DFT code, r²SCAN+SOC single point with band energies (10 atoms, 3×3×3 k-mesh, bands at 7 k-points): 18 s on 4 vCPUs (AMD EPYC).", "Our DFT code, r²SCAN+SOC single point with band energies (10 atoms, 3×3×3 k-mesh, with a search for the band edges over many further k-points): 29 s on 16 vCPUs (Intel Xeon).", "Together these used 12 vCPU-minutes."]}}